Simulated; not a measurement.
{"formula": "La2RuGa2", "space_group": "C2/m", "property": "Mössbauer parameters", "of": {"nucleus": "99Ru"}, "method": {"name": "r²SCAN", "program": "dft", "known_error": "In our tests its isomer shifts missed 11 measured ones by 0.06 mm/s on average, of a range of 1.9."}, "notes": ["The parameters are for atoms at rest. Velocities are for the γ ray of 89.4 keV. The coupling is eQVzz, for the excited level's tabulated quadrupole moment Q of +231 mb (Stone, IAEA, INDC(NDS)-0833, 2021).", "The isomer shift is against Ru metal, from the density at the nucleus by a straight line that is fitted to the measured shifts of 11 sites. Four of those are complex ions, which we calculated in salts of our own choice. We haven't compared this nucleus's calculated couplings with measured ones."], "structure": {"cell": {"a": 10.57, "b": 4.641, "c": 10.498, "beta": 115.31}, "sites": [["La", "4i", 0.0902, 0, 0.3857], ["La", "4i", 0.3299, 0, 0.8286], ["Ru", "4i", 0.3436, 0, 0.1156], ["Ga", "4i", 0.0893, 0, 0.9361], ["Ga", "4i", 0.3892, 0, 0.3755]], "relaxed_in": "r²SCAN", "starting_structure": "a calculated one from the Alexandria database"}, "values": {"sites": {"Ru": {"isomer_shift_mm_per_s": -0.36, "quadrupole_coupling_mm_per_s": 0.27, "Vzz_1e21_V_per_m2": 3.5, "asymmetry": 0.19, "Vzz_axis": "at 56° to its shortest bond (to Ga)"}}}, "ground_state": {"method": "r²SCAN", "program": "dft", "energy_above_hull_meV_per_atom": 56, "magnetic_order": "none"}, "notes_on_the_results": {"notes": ["By Löwdin's projections, Ru's d orbitals hold 7.46 electrons, and dxy + dx²−y² − (dxz + dyz)/2 − dz² is −0.21, with z along the axis of Vzz. These counts move charge from anions to cations, so they compare only between sites with like neighbours, and to about 0.03 electron. A positive imbalance makes Vzz more positive, but uneven p orbitals, which aren't counted, often outweigh it."]}, "run_times": {"this_property": ["r²SCAN single point with electric field gradients, 2 runs (10 atoms): 33 s (960 k-points) and 45 s (1,920 k-points) on 16 vCPUs (AMD EPYC).", "r²SCAN single point (10 atoms, 450 k-points): 21 s on 16 vCPUs (AMD EPYC).", "Together these used 26 vCPU-minutes."]}}